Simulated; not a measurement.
{"formula": "Bi6MgO8(SO4)2", "space_group": "C2", "property": "point defect", "of": {"defect": "Bi vacancy", "site": ["Bi", "4c", 0.1608, 0.5787, 0.9906]}, "method": {"name": "r²SCAN supercell at one k-point, searched from several starting structures in PBEsol, corrected for its size, and set against HSE06's band edges", "program": "VASP 6.6.1, with our DFT code for the band edges and the permittivity, and pydefect 0.10.1 for the correction", "known_error": "This sort of defect wasn't checked systematically, but donors' levels deeper than 0.1 eV were 0.4 eV from measured ones on average, and anion vacancies' 0.6 eV, and localised holes were up to 0.8 eV too deep; formation energies were 0.5 eV off for Schottky and Frenkel pairs, nearly all in halides, and a like calculation of neutral oxygen vacancies was 0.8 eV off."}, "notes": ["The remaining notes are on the crystal's structure and ground state.", "With spin–orbit coupling a gap in r²SCAN is usually too narrow, so it needn't be nearer the real one than the gap without."], "caution": "Some of these results are doubtful; see the notes after them.", "structure": {"cell": {"a": 15.557, "b": 5.543, "c": 11.347, "beta": 131.85}, "sites": [["Bi", "4c", 0.0221, 0, 0.6947], ["Bi", "4c", 0.1535, 0.5054, 0.6457], ["Bi", "4c", 0.1608, 0.5787, 0.9906], ["Mg", "2a", 0, 0.9898, 0], ["S", "4c", 0.142, 0.4674, 0.2733], ["O", "2b", 0, 0.2774, 0.5], ["O", "2b", 0, 0.7558, 0.5], ["O", "4c", 0.0696, 0.4965, 0.3145], ["O", "4c", 0.093, 0.9313, 0.9436], ["O", "4c", 0.1061, 0.2437, 0.1776], ["O", "4c", 0.1192, 0.6775, 0.1723], ["O", "4c", 0.1622, 0.7286, 0.8111], ["O", "4c", 0.1729, 0.2339, 0.8141], ["O", "4c", 0.2348, 0.9551, 0.5871]], "relaxed_in": "r²SCAN", "starting_structure": "a guess, made by putting other elements into another crystal's structure, and relaxing or resizing it with learned potentials"}, "values": {"host_band_gap_eV": 4.3, "stable_charges": null, "transition_levels": [{"charges": "+2/+1", "above_valence_band_eV": 0.95, "below_conduction_band_eV": 3.35}, {"charges": "+1/0", "above_valence_band_eV": 1.04, "below_conduction_band_eV": 3.26}, {"charges": "0/-1", "above_valence_band_eV": null, "below_conduction_band_eV": null}, {"charges": "-1/-2", "above_valence_band_eV": null, "below_conduction_band_eV": null}, {"charges": "-2/-3", "above_valence_band_eV": 1.7, "below_conduction_band_eV": 2.6, "kind": "hole localised at the defect"}], "formation_energy_with_fermi_level_at_valence_band_top_eV": {"+2": 1.67, "+1": 2.62, "0": 3.66, "-1": null, "-2": 6.79, "-3": 8.49}, "formation_energy_with_fermi_level_in_mid_gap_eV": 2.04, "growth_for_these_energies": {"favours_the_defect": "most", "chemical_potentials_from_elements_at_0_K_eV": {"Bi": -1.79}, "in_equilibrium_with": ["O₂ gas at 1000 K and 1 bar", "solid Bi₂O₂(SO₄) from OQMD", "solid MgSO₄ from the Materials Project"]}, "opposite_growth": {"chemical_potentials_from_elements_at_0_K_eV": {"Bi": -0.03}, "in_equilibrium_with": ["solid Bi₁₄O₂₀(SO₄) from the Materials Project", "solid MgO from the Materials Project", "solid Bi₂O₂S from the Materials Project"], "adds_to_formation_energy_eV": 1.75}, "unpaired_electrons": {"+2": 1, "+1": 2, "0": 1, "-1": 0, "-2": 1, "-3": 0}}, "ground_state": {"method": "r²SCAN", "program": "our DFT code", "energy_above_hull_meV_per_atom": 0, "magnetic_order": "none"}, "notes_on_the_results": {"notes": ["Charges from +3 to −3 were calculated, in a supercell of 75 atoms whose images lie 11.3 Å apart. There, at one mean-value k-point, away from Γ, VASP relaxed 57 defect structures with PBEsol, and then, with r²SCAN, the best at each charge that the defect held. A relaxation stops, often at its first step in the second functional, once it is predicted to gain under 4 meV more in the first or 8 meV in the second, and that gain is counted. One that runs out of steps may have up to 50 meV left. The size correction (after Kumagai and Oba) uses a static permittivity of 13 to 28 by axis. Of three sites it is on the one that is lowest at a charge of −3, by 0.34 and 0.59 eV in PBEsol. Its other charges were started only there, and on another site its levels may differ.", "Aligned by the mean electrostatic potential, HSE06's valence-band top lies 0.55 eV below r²SCAN's, and its conduction-band bottom 0.23 eV above r²SCAN's, whose gap is 3.52 eV with the supercell's settings. These values leave out spin–orbit coupling, which narrows the ground state's gap by 0.33 eV. Unless it is said below, a deep level stays put while those edges move, so its depth changes by that edge's shift.", "At the level (−2/−3) the hole is localised on a single O (one with 2 Bi and 1 Mg neighbours). Its energy is taken from the orbital that it empties, in the distorted cell with that orbital filled, since r²SCAN would spread it out, and moves with the valence-band top from r²SCAN to HSE06.", "At a charge of −3, its 3 nearest O (at first 2.11 to 2.21 Å away) move about 0.25 Å outwards. At a charge of 0, with one unpaired electron and 93% of the atoms' spin on two O, one O atom nearby moves 1.4 Å, and then has 1 O at 1.33 Å. At a charge of +1, with two unpaired electrons and 89% of the atoms' spin on two O, one O atom nearby moves 1.4 Å towards the site, and then has 1 O at 1.23 Å, while one other O atom moves 0.7 Å away from the site. At a charge of +2, with one unpaired electron and 94% of the atoms' spin on three O, one O atom nearby moves 2.3 Å, into the empty site, and then has 2 O at 1.34 to 1.38 Å. At a charge of −2 the defect has the localised hole. 86% of its orbital is on one O. The O's bond to Mg, of 2.02 Å, hardly changes, and its 2 bonds to Bi, of 2.21 to 2.25 Å, lengthen by between 0.17 and 0.46 Å. The O moves 0.28 Å relative to those neighbours.", "The following capture's numbers are only for information, and aren't settled, since the energy of one of its two charges isn't. At a charge of 0 the defect can capture an electron from the conduction-band bottom, which frees 2.37 eV. The atoms then move, by 5.8 amu^½ Å in mass-weighted distance, and give 1.46 eV to phonons, so the emission peaks at 0.90 eV. Of that relaxation, 0.35 eV is the correction for the cell's size, mostly for the ions' polarisation beyond it. The motion and its forces are only those within the cell. By the forces that set off that motion, the phonons' mean energy is 76 meV, and so the Huang–Rhys factor is 19. That makes the band 0.79 eV wide at half its height in the cold, and 0.83 eV at 300 K. The two states' parabolas cross 0.14 eV up, which is the classical barrier to capture without light. Any error in HSE06's gap passes into these energies. This capture is at the level (0/−1), 1.94 eV above the valence-band top and 2.37 eV below the conduction-band bottom. That isn't among the levels above, since the state at a charge of −1 misses being stable by 0.37 eV where it comes nearest. In that state, one O atom nearby moves 1.2 Å, and then has 1 O at 1.48 Å.", "At a charge of +3, +1 and −1 at least one starting structure didn't settle, or rearranged the whole cell, and is left out. At a charge of −1 or above, the vacancy's holes can bond the anions around it in many ways. So further starting structures brought those anions together, or moved one towards the empty site. The most promising new structures, if any, were also relaxed in r²SCAN, and count where it finds them clearly lower. A still lower one isn't ruled out.", "These further numbers aren't settled. A state at a charge of +3 isn't counted, since this method can't put a further, loosely held hole on the same footing as the trapped first one. If it is counted, then by r²SCAN's own states, at +3, +2, +1, 0, −1, −2 and −3, without the trapped one, (+3/+2) lies 0.00 eV above the valence-band top.", "The closed shell at a charge of −1 came out unstable beside a stable open one, from whose structure it wasn't started. So a lower form or spin of it may have been missed, and its energy and levels aren't settled. By this method a hole also traps itself in the perfect crystal, by 0.67 eV, so no more than the rest of its depth binds it to the defect.", "These numbers aren't settled, and are only for information. The charges that came out stable are +2, +1, 0, −2 and −3. With the Fermi level at the valence-band top, the formation energy came out at 5.60 eV at a charge of −1. Counted from the valence-band top, the runs put the level (0/−2) at 1.56 eV.", "O₂ is taken as no richer than at 1000 K and 1 bar, and all else is at 0 K. With the Fermi level less than 1.47 eV below the conduction-band bottom its energy is below zero, so it would form until it had pushed the Fermi level back.", "The size correction reaches 1.7 eV, so the energy at a charge of −3 is less sure. The charge +1 is stable by only 0.04 eV, which is within this method's error, so it may not be stable at all. Each charge's spin was chosen at a k-point that splits degenerate levels, and in PBEsol unless another came close there, so a higher one may be the true one. Only the nearest neighbours are listed, so longer bonds may be left out. In such a compound of Bi, HSE06's gap may be too wide as well as too narrow, and the levels' depths err with it. The edges' error also passes into the formation energies of charged states, and of those with a shallow or localised carrier.", "The remaining notes are on the crystal's structure and ground state.", "Without spin–orbit coupling, a wide gap in r²SCAN of an oxide of Bi is typically within about 10% of the measured edge of absorption."]}, "run_times": {"this_property": ["Our DFT code, r²SCAN single point (25 atoms, 24 k-points): 19 s on 4 vCPUs (Intel Xeon).", "Our DFT code, HSE06 single point with band energies (25 atoms, 24 k-points, bands at 1 k-point): 2.5 min on 16 vCPUs (Intel Xeon).", "Our DFT code, r²SCAN single point with band energies (25 atoms, 72 k-points, bands at 4 k-points): 15 s on 16 vCPUs (Intel Xeon).", "Our DFT code, r²SCAN DFPT Γ-point phonons, permittivity and Born charges with their ground state (25 atoms, 24 k-points, further k-points of its own for the field's response): 2.3 min on 16 vCPUs (Intel Xeon).", "pydefect, finite-size charge corrections, 77 runs: 1 to 5 s each on 4 vCPUs, summing to 3.0 min.", "Its runs, timed or not, include those on the perfect crystal, and any on an element, but not those behind its hull of competing phases."]}}